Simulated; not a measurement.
{"formula": "Ge(TeO3)2", "space_group": "P2_1/c", "property": "elastic stiffness", "method": {"name": "r²SCAN, from the stresses under strains of about 1% with the atoms relaxed, at 0 K", "program": "dft", "known_error": "In our tests of r²SCAN on semiconductors and insulators without moments, the bulk modulus was typically 6% from the measured one (167 crystals), and the shear modulus 4%, mostly too high (57)."}, "notes": ["The constants are the independent ones, in Voigt's notation, with x along a and y in the plane of a and b.", "The first three moduli are a polycrystal's, as Hill's means of Reuss's and Voigt's bounds, and they give the sound speeds and the Debye temperature. The hydrostatic bulk modulus is a single crystal's, in the limit of zero pressure. The minimum conductivity is Cahill's estimate of what vibrations alone would carry in the same solid fully disordered, at high temperature, and isn't the crystal's.", "An elastically stable crystal can still have unstable vibrations.", "The values leave out spin–orbit coupling.", "The remaining notes are on the crystal's structure and ground state.", "The gap in r²SCAN is typically 20 to 30% too narrow, by our tests."], "caution": "Some of these results are doubtful; see the notes after them.", "values": {"bulk_modulus_GPa": 38.6, "shear_modulus_GPa": 25.4, "young_modulus_GPa": 62.4, "poisson_ratio": 0.23, "elastically_stable": true, "elastic_constants_GPa": {"C11": 137, "C12": 23.4, "C13": 17.8, "C22": 43.6, "C23": 30.1, "C33": 52.5, "C44": 40.5, "C55": 35.4, "C66": 22.8, "C15": 7.5, "C25": 2.6, "C35": 7.8, "C46": 8.5}, "density_g_per_cm3": 5.1, "hydrostatic_bulk_modulus_GPa": 35.5, "bulk_modulus_bounds_GPa": [35.5, 41.7], "shear_modulus_bounds_GPa": [20.2, 30.5], "universal_anisotropy_index": 2.7, "bulk_over_shear_modulus": 1.52, "young_moduli_along_x_y_z_GPa": [123, 24.8, 30.7], "linear_compressibilities_along_x_y_z_per_TPa": [3.8, 14.0, 10.3], "longitudinal_sound_speed_km_per_s": 3.77, "transverse_sound_speed_km_per_s": 2.23, "mean_sound_speed_km_per_s": 2.47, "debye_temperature_K": 296, "minimum_lattice_thermal_conductivity_W_per_m_K": 0.74}, "structure": {"cell": {"a": 5.249, "b": 7.129, "c": 8.955, "beta": 124.51}, "sites": [["Ge", "2a", 0, 0, 0], ["Te", "4e", 0.3, 0.1565, 0.7804], ["O", "4e", 0.1867, 0.0877, 0.2383], ["O", "4e", 0.2742, 0.7076, 0.588], ["O", "4e", 0.2882, 0.1477, 0.9887]], "relaxed_in": "r²SCAN", "starting_structure": "a measured one from the Crystallography Open Database"}, "ground_state": {"method": "r²SCAN", "program": "dft", "energy_above_hull_meV_per_atom": 0, "magnetic_order": "none"}, "notes_on_the_results": {"notes": ["The crystal is so anisotropic that its polycrystal's shear modulus, and what follows from that, is only a rough guide."]}, "run_times": {"this_property": ["r²SCAN relaxation in a fixed cell for the elastic constants, 9 runs (18 atoms, 72 k-points): from 9 s (3 steps) to 23 s (6 steps) on 16 vCPUs, summing to 2.6 min."]}}